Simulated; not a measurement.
{"formula": "C18H12CuN6S4", "space_group": "P-1", "property": "Bader charges", "method": {"name": "r²SCAN+rVV10, with Bader's analysis of the density", "program": "our DFT code", "known_error": "In our tests on over 100 crystals, our DFT code's and VASP's mean charges of an element differed by 0.01 e in the median, and by about 0.3 e at most, in perchlorates, where our DFT code's match a calculation with all the electrons."}, "notes": ["Sites are numbered by element in the order of the structure's list, and are given only where an element's atoms differ by 0.05 e or more.", "A Bader charge is not an oxidation state: in a salt it's usually smaller, and in an alloy it also counts how the atoms share the space.", "Our own script averages the atoms' charges, and gives any maximum of the density on a bond between two like atoms of a non-metal or metalloid to those atoms.", "The remaining notes are on the crystal's structure and ground state.", "Without a U, the gap in r²SCAN+rVV10 of a compound with moments on an open d shell can be several times too narrow.", "r²SCAN+rVV10 can choose the wrong magnetic order, or give one to a crystal that really has none."], "caution": "The crystal's structure or ground state is in some doubt; see the notes after the results.", "structure": {"cell": {"a": 7.424, "b": 8.954, "c": 9.211, "alpha": 115.76, "beta": 95.1, "gamma": 108.2}, "sites": [["Cu", "1a", 0, 0, 0], ["C", "2i", 0.1551, 0.4848, 0.27], ["C", "2i", 0.1741, 0.7729, 0.4631], ["C", "2i", 0.2223, 0.4592, 0.3983], ["C", "2i", 0.2428, 0.7534, 0.5951], ["C", "2i", 0.263, 0.1911, 0.8342], ["C", "2i", 0.2669, 0.5949, 0.562], ["C", "2i", 0.3227, 0.2566, 0.7249], ["C", "2i", 0.3988, 0.2057, 0.9576], ["C", "2i", 0.3991, 0.6982, 0.0147], ["N", "2i", 0.1328, 0.6391, 0.3063], ["N", "2i", 0.2331, 0.6153, 0.989], ["N", "2i", 0.3646, 0.3025, 0.6281], ["H", "2i", 0.0829, 0.6554, 0.2091], ["H", "2i", 0.117, 0.3877, 0.1385], ["H", "2i", 0.1488, 0.8899, 0.4753], ["H", "2i", 0.2412, 0.3355, 0.3705], ["H", "2i", 0.2762, 0.8602, 0.7219], ["H", "2i", 0.3212, 0.576, 0.6632], ["S", "2i", 0.0129, 0.0826, 0.7992], ["S", "2i", 0.3307, 0.1092, 0.081]], "relaxed_in": "r²SCAN+rVV10", "starting_structure": "a measured one from the Crystallography Open Database"}, "values": {"mean_charges_e": {"Cu": 0.66, "C": 0.31, "N": -1.31, "H": 0.19, "S": -0.16}, "charges_of_unlike_sites_e": {"C1": 0.48, "C2": 0.47, "C3": 0.04, "C4": 0.03, "C5": -0.05, "C6": 0.0, "C7": 0.91, "C8": -0.05, "C9": 0.93, "N1": -1.35, "N2": -1.3, "N3": -1.27, "H1": 0.51, "H2": 0.15, "H3": 0.14, "H4": 0.13, "H5": 0.11, "H6": 0.12}, "mean_basin_volumes_Å3": {"Cu": 14.6, "C": 10.5, "N": 19.4, "H": 5.2, "S": 27.5}}, "ground_state": {"method": "r²SCAN+rVV10", "program": "our DFT code", "energy_above_hull_meV_per_atom": 289, "magnetic_order": "ferromagnetic", "kind_of_order_is_decided_in_this_method": false}, "notes_on_the_results": {"notes": ["The basins leave out 3% of the cell, where the density is under 0.001 electrons per bohr³.", "The remaining notes are on the crystal's structure and ground state.", "The magnetic order is undecided, since the lowest states are too close to rank with confidence. The spins lie 7.4 Å or more apart and hardly couple, so they would be paramagnetic at all but the lowest temperatures."]}, "run_times": {"this_property": ["Our DFT code, r²SCAN+rVV10 single point with Bader charges (41 atoms, 80 k-points, spin-polarised): 91 s on 16 vCPUs (AMD EPYC)."]}}